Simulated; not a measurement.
{"material": "ZrO2 with Ga on 6.25% of the cation sites and compensating vacancies on 1.56% of the O sites, as a (111) film at 0% biaxial strain", "series": ["Fluorite oxides with 2 Ga on cation sites and 1 anion vacancy, in a cell of 32 formula units, as a (111) film at 0% strain: the host changes", "ZrO2 with 2 X on cation sites and 1 anion vacancy, in a cell of 32 formula units, as a (111) film at 0% strain: the element X changes", "ZrO2 with 2n Ga on cation sites and n anion vacancies, in a cell of 32 formula units, as a (111) film at 0% strain: the number n changes", "ZrO2 with 2 Ga on cation sites and 1 anion vacancy, in a cell of 32 formula units, as a (111) film: the strain changes"], "method": "Plane-wave PAW DFT in our DFT code, with static nuclei, in a neutral periodic cell of 32 formula units, Zr30Ga2O63. Structures were searched with the learned potential PET-MAD, which also proposed the steps, and relaxed on r²SCAN+rVV10's forces at the k-point (¼, ¼, ¼). Values in r²SCAN, PBEsol and LDA are each relaxed again in that functional, on its own lattice, and HSE06's are single points on the r²SCAN+rVV10 structures. Energies, gaps and charges are taken on four k-points that include Γ, after a search for lower electronic states, which also tries spin in the main method, and in the others if the gap is narrow. A gap is between the last filled and the first empty level there, a defect's included. The smooth cutoff is centred at 570 eV, or 510 eV in HSE06. The film is a bulk cell with no surfaces, whose plane is held at this strain from the same composition's stress-free polar phase (positive is tensile). It can stretch and shear out of that plane. The polar phase's long axis is a, its polar and spacer layers alternate along b, and its polar axis is c. Space groups are those of the pure oxides. The starting state was tested for a plateau by relaxing its atoms further, towards 0.001 eV/Å, and then its cell if they moved, and any fall of over 0.5 meV per formula unit was kept. The reversed states and any minimum on a route weren't tested so. The cations are in one fixed quasi-random arrangement. Coordinations are Hoppe's effective ones, with their weighted bond lengths. The dopants' and vacancies' sites aren't searched again in the reversed state, so it can differ in energy. Uniform reversal is a climbing elastic band on which the rows of anions along c are held in step, as is the ions' net shift along a and b. The atoms are otherwise free. A barrier is its top over the starting state. That top wasn't tested for a second unstable direction, so a lower way may lie beside it. The polarisation is half the charge that a reversal moves along c, by Berry phases. Those phases, and the images' and the reversed state's energies, are at (¼, ¼, ¼). The steepest slope is the field along c at which the band's own path would run downhill throughout. Nothing is relaxed in a field, so it only estimates the intrinsic coercive field. Real films switch by nuclei and moving walls, at lower fields. The free path holds no atoms, and its barrier depends on the cell's size. It was searched with PET-MAD, on which its way between the saddles rests. The other methods have only the saddle that is highest in the main one.", "known_errors": ["The checks against measurements give mean differences, for r²SCAN+rVV10 unless another method is named. Our marks were set beforehand. A value's is in brackets, and changes between compositions or stresses have to be within 50% of their size, with 80% going the right way.", "The polarisation by the tetragonal route, against spontaneous ones inferred from Y-doped HfO2 films: 12% off on 3 values (mark 20%). This met our marks.", "That polarisation, against √3 times the remanent one of (111) HfO2 films with Ce, Y or Zr: 2.1 times as large on 5 values (mark 20%); the changes are 46% off; 2 of 2 go the right way. This missed our marks. A remanent value counts only the part of a film that is polar and switches.", "The steepest slope of a uniform reversal's energy against its polarisation, on the route where it's least, against the coercive fields along c of (111) HfO2 films with Ce, Y or Zr: 7.7 times as large on 5 values (mark 50%). This missed our marks. Films switch by nuclei and moving walls.", "Barriers have no measured values. Other dopants weren't checked, nor the effects of vacancies or strain.", "VASP's r²SCAN+rVV10 differs by 4% on 22 barriers (of 74 meV per formula unit on average).", "In undoped crystals, on 24 barriers (of 106 meV per formula unit on average), the differences from the RPA are 5% for r²SCAN+rVV10, 7% for r²SCAN, 5% for PBEsol, 9% for LDA and 12% for HSE06.", "The free path is searched twice, the second time harder, and the lower sound one is kept. ", "Our DFT code warns that the Berry phases' mesh is coarse, but 2×2×4 k-points changed 15 polarisations by 0.3% at most.", "Another quasi-random arrangement of the dopants changed 48 uniform barriers by 11% on average, and 37 meV per formula unit at most."], "starting_state": {"r²SCAN+rVV10": {"a_b_c_A": [5.264, 5.05, 5.071], "volume_per_cation_site_A3": 33.7, "by_element": {"Ga": {"coordination": 4.9, "bond_A": 1.956, "bader_charge_e": 2.01}, "Zr": {"coordination": 6.6, "bond_A": 2.138, "bader_charge_e": 2.69}, "O": {"coordination": 3.3, "bond_A": 2.126, "bader_charge_e": -1.34}}, "mean_anion_shifts_from_fluorite_A": {"tetragonal_along_a": 0.352, "polar_along_c": 0.239, "antipolar_along_c": 0.237}, "mean_stress_in_the_plane_GPa": -0.3}, "gap_eV": {"r²SCAN+rVV10": 4.03, "HSE06": 5.14}}, "uniform_reversal": {"by the tetragonal structure": {"motion": "The threefold oxygens go back through their fluorite sites, and the same layers end polar.", "no_band_to_a_reversed_state": "In r²SCAN+rVV10 the reversed state relaxed to a structure nearer to the tetragonal phase. It ended 0.14 Å rms from the pure tetragonal phase, with 0 atoms over 0.7 Å from its sites, and 7% of the way to the antipolar phase.", "barrier_to_the_tetragonal_phase_meV_per_formula_unit": {"r²SCAN+rVV10": 10.2, "HSE06": 10.4}, "r²SCAN+rVV10": {"tetragonal_minimum": "yes", "anions'_mean_travel_against_the_cations_A": 0.218, "effective_charge_of_an_anion_over_that_travel_e": -1.97, "images": {"charge_switched_uC_per_cm2": [0.0, 5.9, 12.2, 18.9, 24.7, 31.9, 40.3], "energy_meV_per_formula_unit": [0.0, 2.7, 7.4, 10.4, 8.4, 1.6, -2.9], "largest_force_left_eV_per_A": 0.03}}, "top": {"r²SCAN+rVV10": {"a_b_c_A": [5.248, 5.069, 5.081], "angles_deg": [89.8, 90.1, 89.9], "volume_per_cation_site_A3": 33.79, "by_element": {"Ga": {"coordination": 4.1, "bond_A": 1.9, "bader_charge_e": 1.99}, "Zr": {"coordination": 6.3, "bond_A": 2.133, "bader_charge_e": 2.69}, "O": {"coordination": 3.1, "bond_A": 2.118, "bader_charge_e": -1.34}}, "mean_anion_shifts_from_fluorite_A": {"tetragonal_along_a": 0.32, "polar_along_c": 0.131, "antipolar_along_c": 0.113}, "mean_stress_in_the_plane_GPa": 0.4}, "gap_eV": {"r²SCAN+rVV10": 4.18, "HSE06": 5.31}}}, "with the layers changing roles": {"motion": "The spacer layers turn polar as the polar ones turn into spacers. Halfway is the Pbcn structure, or the tetragonal one where the antipolar shift vanishes.", "barrier_meV_per_formula_unit": {"r²SCAN+rVV10": 27.7, "r²SCAN": 25.6, "PBEsol": 30.0, "HSE06": 26.0}, "polarisation_uC_per_cm2": {"r²SCAN+rVV10": 41.7, "r²SCAN": 39.3, "PBEsol": 44.7, "LDA": 44.7}, "steepest_slope_as_a_field_there_and_back_MV_per_cm": {"r²SCAN+rVV10": [5.2, 3.1], "r²SCAN": [4.5, 3.0], "PBEsol": [5.7, 3.8], "LDA": [7.7, 4.7]}, "reversed_state's_energy_meV_per_formula_unit": {"r²SCAN+rVV10": 21.4, "r²SCAN": 19.4, "PBEsol": 21.0, "LDA": 24.5}, "antipolar_shift_near_halfway_A": {"r²SCAN+rVV10": 0.03, "r²SCAN": 0.03, "PBEsol": 0.03, "LDA": 0.03}, "r²SCAN+rVV10": {"polarisation_normal_to_the_film_uC_per_cm2": 24.3, "anions'_mean_travel_against_the_cations_A": 0.453, "effective_charge_of_an_anion_over_that_travel_e": -1.97, "images": {"charge_switched_uC_per_cm2": [0.0, 3.0, 6.1, 9.1, 11.8, 14.5, 17.5, 20.5, 23.6, 27.1, 30.7, 35.0, 40.1, 45.2, 49.6, 53.9, 58.0, 61.7, 65.3, 68.9, 71.8, 74.7, 77.6, 80.5, 83.4], "energy_meV_per_formula_unit": [0.0, 0.7, 2.6, 5.0, 7.8, 10.7, 12.3, 13.1, 13.0, 12.1, 10.3, 8.3, 7.5, 8.2, 12.0, 16.7, 21.1, 24.8, 27.0, 27.7, 27.2, 25.6, 23.7, 22.1, 21.4], "largest_force_left_eV_per_A": 0.07}}, "top": {"r²SCAN+rVV10": {"a_b_c_A": [5.273, 5.065, 5.083], "angles_deg": [89.8, 89.8, 89.7], "volume_per_cation_site_A3": 33.94, "by_element": {"Ga": {"coordination": 4.6, "bond_A": 1.937, "bader_charge_e": 2.0}, "Zr": {"coordination": 6.2, "bond_A": 2.13, "bader_charge_e": 2.69}, "O": {"coordination": 3.1, "bond_A": 2.117, "bader_charge_e": -1.34}}, "mean_anion_shifts_from_fluorite_A": {"tetragonal_along_a": 0.333, "polar_along_c": -0.13, "antipolar_along_c": 0.133}, "mean_stress_in_the_plane_GPa": 0.6}, "gap_eV": {"r²SCAN+rVV10": 4.07, "HSE06": 5.17}}}, "across the cation planes": {"motion": "The threefold oxygens go on through a plane of cations, by the Pbcm structure. That moves charge the opposite way to the other two routes.", "barrier_meV_per_formula_unit": {"r²SCAN+rVV10": 127.6, "r²SCAN": 140.5, "PBEsol": 128.6, "LDA": 125.9, "HSE06": 159.1}, "polarisation_uC_per_cm2": {"r²SCAN+rVV10": 71.7, "r²SCAN": 73.1, "PBEsol": 70.8, "LDA": 71.2}, "steepest_slope_as_a_field_there_and_back_MV_per_cm": {"r²SCAN+rVV10": [14.5, 13.3], "r²SCAN": [15.3, 14.0], "PBEsol": [14.8, 13.8], "LDA": [15.3, 14.7]}, "reversed_state's_energy_meV_per_formula_unit": {"r²SCAN+rVV10": 9.9, "r²SCAN": 9.4, "PBEsol": 8.4, "LDA": 9.6}, "r²SCAN+rVV10": {"polarisation_normal_to_the_film_uC_per_cm2": 41.8, "anions'_mean_travel_against_the_cations_A": 0.763, "effective_charge_of_an_anion_over_that_travel_e": -2.01, "images": {"charge_switched_uC_per_cm2": [0.0, 7.7, 17.9, 33.2, 52.5, 74.7, 94.4, 110.9, 124.9, 135.7, 143.5], "energy_meV_per_formula_unit": [0.0, 5.9, 31.0, 72.3, 108.4, 127.4, 113.8, 80.7, 43.4, 17.1, 9.9], "largest_force_left_eV_per_A": 0.06}}, "top": {"r²SCAN+rVV10": {"a_b_c_A": [5.273, 4.992, 5.03], "angles_deg": [91.2, 90.4, 90.5], "volume_per_cation_site_A3": 33.1, "by_element": {"Ga": {"coordination": 5.1, "bond_A": 1.978, "bader_charge_e": 1.99}, "Zr": {"coordination": 6.2, "bond_A": 2.132, "bader_charge_e": 2.67}, "O": {"coordination": 3.1, "bond_A": 2.109, "bader_charge_e": -1.34}}, "mean_anion_shifts_from_fluorite_A": {"tetragonal_along_a": 0.366, "polar_along_c": 0.631, "antipolar_along_c": 0.63}, "mean_stress_in_the_plane_GPa": 1.7}, "gap_eV": {"r²SCAN+rVV10": 3.84, "HSE06": 4.96}}}}, "easiest_uniform_route": {"r²SCAN+rVV10": "with the layers changing roles", "r²SCAN": "with the layers changing roles", "PBEsol": "with the layers changing roles", "HSE06": "with the layers changing roles"}, "lowest_free_path_found": {"search": "PET-MAD relaxed 8 paths, towards 2 reversed states. The one that was kept, by its r²SCAN+rVV10 top, began as the route with the layers changing roles, taken as a moving front. It has 2 high summits in PET-MAD, of which r²SCAN+rVV10 refined 1.", "barrier_meV_per_formula_unit": {"r²SCAN+rVV10": 23.4, "r²SCAN": 21.3, "PBEsol": 23.8, "LDA": 25.8, "HSE06": 20.8}, "r²SCAN+rVV10": {"barrier_eV_per_cell": 0.75, "barrier_over_the_lowest_uniform_one": 0.84, "rows_of_oxygen_at_the_top": {"under a fifth of the way": 0, "on their way": 5, "over four fifths of the way": 11}}, "top": {"r²SCAN+rVV10": {"a_b_c_A": [5.281, 5.056, 5.085], "angles_deg": [89.9, 89.7, 89.7], "volume_per_cation_site_A3": 33.94, "by_element": {"Ga": {"coordination": 4.5, "bond_A": 1.929, "bader_charge_e": 2.0}, "Zr": {"coordination": 6.3, "bond_A": 2.132, "bader_charge_e": 2.69}, "O": {"coordination": 3.2, "bond_A": 2.119, "bader_charge_e": -1.34}}, "mean_anion_shifts_from_fluorite_A": {"tetragonal_along_a": 0.346, "polar_along_c": -0.165, "antipolar_along_c": 0.175}, "mean_stress_in_the_plane_GPa": 0.4}, "gap_eV": {"r²SCAN+rVV10": 4.01, "HSE06": 5.11}}}, "changes": {"from": "ZrO2 with Ga on 6.25% of the cation sites and compensating vacancies on 1.56% of the O sites, stress-free", "the barrier to uniform reversal with the layers changing roles, in meV per formula unit": {"r²SCAN+rVV10": -1.7, "r²SCAN": -1.3, "PBEsol": -0.1, "HSE06": -1.4, "methods_agree_on_the_sign": "too close to tell"}, "the barrier to uniform reversal across the cation planes, in meV per formula unit": {"r²SCAN+rVV10": 3.5, "r²SCAN": 3.1, "PBEsol": 2.6, "LDA": 3.9, "HSE06": 2.5, "methods_agree_on_the_sign": "yes"}, "the barrier on the lowest free path found, in meV per formula unit": {"r²SCAN+rVV10": -0.7, "r²SCAN": -0.8, "PBEsol": -0.5, "LDA": -0.6, "HSE06": -0.7, "methods_agree_on_the_sign": "too close to tell"}, "the polarisation that reverses across the cation planes, in μC/cm²": {"r²SCAN+rVV10": -0.1, "r²SCAN": -0.1, "PBEsol": -0.1, "LDA": -0.1, "methods_agree_on_the_sign": "too close to tell"}}, "r²SCAN+rVV10_structure_at_the_top_with_the_layers_changing_roles": {"cell_A": [[10.547, 0.029, 0.01], [0.025, 10.13, 0.01], [0.025, 0.029, 10.167]], "fractional_positions": {"Ga": "0.9975 0.9976 0.0132; 0.2311 0.5063 0.2731", "Zr": "0.0111 0.9921 0.5293; 0.9978 0.2415 0.2607; 0.9931 0.2456 0.7760; 0.0065 0.4965 0.0222; 0.0131 0.4936 0.5170; 0.9947 0.7573 0.2641; 0.9769 0.7507 0.7678; 0.2426 0.0070 0.2751; 0.2579 0.0191 0.7579; 0.2589 0.2714 0.0412; 0.2604 0.2642 0.5219; 0.2385 0.4981 0.7755; 0.2614 0.7506 0.0322; 0.2611 0.7425 0.5120; 0.5026 0.9964 0.0295; 0.5059 0.9926 0.5255; 0.4971 0.2539 0.2801; 0.4854 0.2604 0.7852; 0.5114 0.4968 0.0318; 0.5139 0.4946 0.5262; 0.4942 0.7491 0.2762; 0.4824 0.7562 0.7771; 0.7427 0.9938 0.2761; 0.7346 0.9942 0.7752; 0.7581 0.2483 0.0251; 0.7633 0.2500 0.5253; 0.7502 0.4927 0.2746; 0.7383 0.4889 0.7753; 0.7560 0.7555 0.0267; 0.7590 0.7497 0.5209", "O": "0.1616 0.1343 0.1463; 0.0861 0.1120 0.3828; 0.1606 0.1184 0.6222; 0.0841 0.0823 0.8728; 0.1018 0.3755 0.1479; 0.1618 0.3806 0.3959; 0.1042 0.3658 0.6493; 0.1415 0.3680 0.8997; 0.1658 0.6142 0.1334; 0.0870 0.6195 0.3756; 0.1675 0.6062 0.6205; 0.0863 0.6289 0.8808; 0.0999 0.8723 0.1054; 0.1483 0.8674 0.3893; 0.1063 0.8720 0.6698; 0.4122 0.1486 0.1267; 0.3409 0.1302 0.3867; 0.4078 0.1290 0.6428; 0.3272 0.1583 0.8805; 0.3536 0.4008 0.1665; 0.4135 0.3621 0.4193; 0.3545 0.3830 0.6574; 0.3908 0.3950 0.9077; 0.4197 0.6560 0.1113; 0.3390 0.6243 0.3683; 0.4183 0.6405 0.6222; 0.3254 0.6514 0.8687; 0.3517 0.8906 0.1497; 0.3991 0.8727 0.3985; 0.3523 0.8803 0.6411; 0.3755 0.8933 0.8970; 0.6622 0.1046 0.1228; 0.5858 0.1043 0.3746; 0.6655 0.1017 0.6189; 0.5768 0.1047 0.8733; 0.6075 0.3630 0.1511; 0.6562 0.3649 0.3991; 0.6048 0.3596 0.6518; 0.6402 0.3622 0.9025; 0.6665 0.6051 0.1223; 0.5903 0.6048 0.3721; 0.6726 0.5995 0.6179; 0.5760 0.6027 0.8669; 0.6012 0.8646 0.1480; 0.6464 0.8628 0.3979; 0.6015 0.8607 0.6488; 0.6357 0.8630 0.8995; 0.9155 0.1272 0.1126; 0.8358 0.1417 0.3674; 0.9163 0.1368 0.6231; 0.8267 0.1467 0.8633; 0.8561 0.3747 0.1457; 0.9067 0.3798 0.3930; 0.8562 0.3800 0.6480; 0.8951 0.3837 0.8963; 0.9130 0.6361 0.1226; 0.8393 0.6418 0.3688; 0.9173 0.6401 0.6179; 0.8276 0.6417 0.8696; 0.8475 0.8720 0.1561; 0.9006 0.8837 0.3986; 0.8506 0.8809 0.6477; 0.8954 0.8866 0.9028"}}, "run_times": ["tighter r²SCAN+rVV10 relaxations of the phases in our DFT code, 6 runs (95 atoms): 50 to 77 s each on 8 vCPUs (AMD EPYC, AMD EPYC 9755, Intel Xeon 6975P-C).", "one route's r²SCAN+rVV10 relaxations and elastic bands in our DFT code, with starts and steps from PET-MAD, 3 runs (95 atoms): 934 to 2,366 s each on 8 vCPUs (AMD EPYC 9755, Intel Xeon Platinum 8488C).", "a search for paths with PET-MAD, and its r²SCAN+rVV10 saddles in our DFT code, 2 runs (95 atoms): 706 to 895 s each on 16 vCPUs (Intel Xeon 6975P-C).", "r²SCAN+rVV10 single points in our DFT code, with a search for lower electronic states and Bader charges (95 atoms): 1,069 s on 8 vCPUs (AMD EPYC).", "the phases, bands and saddle relaxed again in r²SCAN, in our DFT code, with steps from PET-MAD, 2 runs (95 atoms): 92 to 1,733 s each on 8 vCPUs (AMD EPYC, AMD EPYC 9755).", "tighter r²SCAN relaxations of the phases in our DFT code, 2 runs (95 atoms): 53 to 169 s each on 8 vCPUs (AMD EPYC 9755, Intel Xeon).", "r²SCAN single points in our DFT code, with a search for lower electronic states (95 atoms): 472 s on 8 vCPUs (AMD EPYC).", "the phases, bands and saddle relaxed again in PBEsol, in our DFT code, with steps from PET-MAD, 2 runs (95 atoms): 64 to 1,381 s each on 8 vCPUs (AMD EPYC, AMD EPYC 9755).", "tighter PBEsol relaxations of the phases in our DFT code, 2 runs (95 atoms): 38 to 170 s each on 8 vCPUs (AMD EPYC 9755, Intel Xeon).", "PBEsol single points in our DFT code, with a search for lower electronic states (95 atoms): 106 s on 8 vCPUs (AMD EPYC).", "the phases, bands and saddle relaxed again in LDA, in our DFT code, with steps from PET-MAD, 2 runs (95 atoms): 69 to 1,066 s each on 8 vCPUs (AMD EPYC, AMD EPYC 9755).", "tighter LDA relaxations of the phases in our DFT code, 2 runs (95 atoms): 26 to 144 s each on 8 vCPUs (AMD EPYC, AMD EPYC 9755).", "LDA single points in our DFT code, with a search for lower electronic states (95 atoms): 99 s on 8 vCPUs (AMD EPYC).", "HSE06 single points in our DFT code, with a search for lower electronic states, 3 runs (95 atoms): 11 to 57 s each on one H100.", "r²SCAN+rVV10 single points in our DFT code, with a search for lower electronic states and Berry phases (95 atoms): 3,178 s on 8 vCPUs (AMD EPYC 9755).", "r²SCAN single points in our DFT code, with a search for lower electronic states and Berry phases (95 atoms): 2,000 s on 8 vCPUs (Intel Xeon 6975P-C).", "PBEsol single points in our DFT code, with a search for lower electronic states and Berry phases (95 atoms): 499 s on 8 vCPUs (AMD EPYC 9755).", "LDA single points in our DFT code, with a search for lower electronic states and Berry phases (95 atoms): 496 s on 8 vCPUs (AMD EPYC 9755)."]}